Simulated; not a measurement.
{"material": "amorphous Ti₂Y₂O₇ on monolayer MoS₂", "family": "amorphous insulators on monolayer channels", "design": {"channel": "MoS2", "host": "Y", "guest": "Ti", "share": 0.5, "nitrogen": 0}, "what": "one periodic stack of amorphous Ti₂Y₂O₇ and monolayer MoS₂, with two interfaces", "formula": "Mo12Ti20Y20H8O74S24", "method": "A stack is periodic, with one perfect trigonal prismatic sheet of 12 formula units between the two faces of a film of the insulator. The film was melted and quenched alone by the learned potential PET-MAD, with every mass set to 25 u, and four hydrogens on each face, which extra anions balance (two H₂O in an oxide). Restraints kept it within 21 Å, the anions apart, and each hydrogen on an anion near its face. That potential, with D3's dispersion, laid the sheet on the film and set the stack's height. Then r²SCAN+rVV10 relaxed its atoms for up to about eight steps at Γ, and r²SCAN at one other k-point lined up the sheet and the film's middle by the potentials at their atoms. The insulator's edges are medians over 6 cells of the glass alone, which PET-MAD quenched and r²SCAN relaxed. They are from PBE0 with 1/ε∞ of exact exchange, in one snapshot of PET-MAD's zero-point and 300 K vibrations. The sheet is cut from the 2H crystal, as r²SCAN+rVV10 relaxes that. Its edges are the free sheet's in HSE06, each moved as spin–orbit coupling moves r²SCAN's. The code is our DFT code, but for the crystal, the spin–orbit shifts and the glass's ε∞, which are VASP's.", "check_against_measurements": {"summary": "This method failed its check, against 20 barriers for holes by photoemission on MoS₂ and WS₂ of one or more layers. A change of insulator was 1.31 eV off (root mean square), where 0.5 was allowed and predicting no change gives 1.28. The values were 1.0 eV off, and the worst, one each of TiO₂ and ZnO, 2.5 eV. Three changes of channel on silica were 0.95 eV off, against 0.57. Six conduction edges by internal photoemission were from 0.4 eV too low to 1.4 eV too high. These figures are from before hydrogen was tethered to the anions in the melt. The channel's gap, which the barrier for electrons subtracts, is unchecked, as are the density, the permittivity and the bonds.", "properties": {}}, "caveats": ["The barriers rest on the dipoles of the film's faces, which the potential and the assumed amount of hydrogen set, and the standard errors leave that out. The potential feels no long-range field, and nothing keeps a film unpolarised. So a stack's barriers are for the film's middle, between faces whose own can differ by 2 eV. An insulator that is grown on a sheet may meet it quite differently, and its screening of the sheet's gap isn't included.", "A stack has a gap if r²SCAN gives it over 0.3 eV at its one k-point. The others are averaged in, and the mean is unsound if they are the majority.", "By our own rule, a cell is partly crystallised if its cations' strongest Bragg peak is over half a perfect crystal's. Glassy ones have 0.15 to 0.4 of it, and some lie between.", "The hybrid's gaps of these glasses can miss those of real films by about 2 eV either way. Silica's is 9.9 eV against a measured 8.9 (Afanas'ev and Stesmans, 2000).", "The quick quench leaves defects in some films, such as molecules of water, or silicon with under four anions."], "against_photoemission": "This very pair wasn't compared. In the check's TiO₂ on monolayer MoS₂, the barrier for holes is within 0.1 eV of one group's measured value. In the check's TiO₂ on multilayer MoS₂, the barrier for holes is 2.49 eV above one group's measured value. Those two groups' measurements conflict by about 2.5 eV, once the calculated change with thickness is allowed for. This design may miss by another amount.", "this_stack": {"electron_barrier_ev": 1.657, "hole_barrier_ev": 1.477, "r2scan_gap_at_one_k_point_ev": 2.067}, "mean_of_all_stacks": {"electron_barrier_ev": 2.047, "hole_barrier_ev": 1.086, "percent_with_a_gap": 100.0}, "partly_crystallised": false, "strongest_bragg_peak_of_the_cations": 0.312, "closest_pair_across_without_hydrogen": {"atoms": "S–O", "angstrom": 3.02}, "hydrogens_on_no_anion": 0, "oxygens_with_two_or_more_hydrogens": 1, "quench_ps": 14.4, "structure_from_learned_potential": {"lattice_angstrom": [[11.0, 0.0, 0.0], [-5.5, 9.526, 0.0], [0.0, 0.0, 25.384]], "sites_fractional": [["Mo", 0.1696, 0.6708, 0.0598], ["S", 0.8347, 0.3369, 0.9988], ["S", 0.8353, 0.3371, 0.121], ["Mo", 0.3363, 0.0037, 0.0594], ["S", 0.003, 0.6708, 0.9986], ["S", 0.0033, 0.6714, 0.121], ["Mo", 0.1698, 0.1708, 0.0595], ["S", 0.8358, 0.837, 0.9984], ["S", 0.836, 0.8379, 0.1208], ["Mo", 0.3368, 0.5046, 0.0597], ["S", 0.0022, 0.1705, 0.9984], ["S", 0.0019, 0.1704, 0.1208], ["Mo", 0.5026, 0.8369, 0.0597], ["S", 0.1694, 0.5041, 0.9986], ["S", 0.1697, 0.504, 0.121], ["Mo", 0.503, 0.3373, 0.0593], ["S", 0.1693, 0.0035, 0.9983], ["S", 0.1698, 0.0037, 0.1206], ["Mo", 0.6691, 0.671, 0.0597], ["S", 0.3365, 0.338, 0.9982], ["S", 0.3378, 0.339, 0.1202], ["Mo", 0.8355, 0.0035, 0.0595], ["S", 0.503, 0.6707, 0.9984], ["S", 0.5028, 0.6713, 0.1213], ["Mo", 0.6686, 0.1701, 0.0598], ["S", 0.336, 0.8367, 0.9984], ["S", 0.3364, 0.8376, 0.1207], ["Mo", 0.836, 0.5042, 0.0598], ["S", 0.5028, 0.1704, 0.9983], ["S", 0.5021, 0.1707, 0.1207], ["Mo", 0.0025, 0.8372, 0.0596], ["S", 0.6698, 0.5048, 0.9984], ["S", 0.6689, 0.5043, 0.1208], ["Mo", 0.0022, 0.3371, 0.0598], ["S", 0.6691, 0.0039, 0.9985], ["S", 0.6692, 0.0039, 0.1209], ["O", 0.9136, 0.3844, 0.8821], ["O", 0.3521, 0.8163, 0.5735], ["O", 0.2417, 0.2049, 0.5452], ["O", 0.1534, 0.4072, 0.3661], ["O", 0.5786, 0.2388, 0.3208], ["Ti", 0.3343, 0.6403, 0.5779], ["Y", 0.5141, 0.7355, 0.3084], ["O", 0.5841, 0.0172, 0.633], ["O", 0.8021, 0.5987, 0.6609], ["O", 0.9317, 0.6451, 0.4432], ["O", 0.2464, 0.4319, 0.584], ["O", 0.6496, 0.2309, 0.5229], ["O", 0.151, 0.2009, 0.4352], ["Ti", 0.717, 0.408, 0.6999], ["O", 0.9688, 0.0593, 0.6149], ["Y", 0.7445, 0.4399, 0.4702], ["O", 0.2137, 0.7669, 0.7932], ["Ti", 0.1598, 0.6929, 0.3443], ["Y", 0.0161, 0.3787, 0.5653], ["Ti", 0.2566, 0.3458, 0.7646], ["O", 0.7119, 0.354, 0.6269], ["O", 0.9371, 0.2376, 0.2986], ["O", 0.1709, 0.9961, 0.4709], ["O", 0.1937, 0.2028, 0.2267], ["O", 0.6115, 0.2389, 0.7216], ["Y", 0.7908, 0.3745, 0.8211], ["O", 0.8117, 0.809, 0.7153], ["O", 0.0404, 0.3275, 0.6572], ["Y", 0.7506, 0.1132, 0.4787], ["O", 0.185, 0.5653, 0.7333], ["O", 0.0798, 0.0909, 0.3148], ["Ti", 0.0893, 0.1198, 0.5022], ["O", 0.6293, 0.9622, 0.3009], ["Ti", 0.7943, 0.0311, 0.624], ["O", 0.7175, 0.8338, 0.6075], ["O", 0.9446, 0.4097, 0.4567], ["Ti", 0.0628, 0.6463, 0.7569], ["O", 0.7064, 0.6145, 0.5146], ["Ti", 0.0772, 0.5973, 0.4664], ["O", 0.3019, 0.2228, 0.7777], ["O", 0.6791, 0.8809, 0.4905], ["Ti", 0.717, 0.7828, 0.5347], ["O", 0.7996, 0.1648, 0.5778], ["O", 0.1873, 0.5773, 0.5179], ["O", 0.5026, 0.8022, 0.3854], ["O", 0.065, 0.2778, 0.768], ["O", 0.0411, 0.7742, 0.7211], ["O", 0.3981, 0.0981, 0.4], ["Y", 0.1829, 0.0415, 0.3809], ["O", 0.1689, 0.8601, 0.6193], ["O", 0.9539, 0.8792, 0.4091], ["Y", 0.9076, 0.336, 0.3665], ["O", 0.4332, 0.1071, 0.5885], ["Y", 0.1872, 0.2231, 0.6331], ["O", 0.0162, 0.9195, 0.7994], ["Y", 0.9778, 0.8684, 0.6542], ["O", 0.9263, 0.9187, 0.5155], ["Ti", 0.6322, 0.1843, 0.5929], ["O", 0.2963, 0.3983, 0.694], ["O", 0.3934, 0.5087, 0.8017], ["O", 0.5987, 0.381, 0.8368], ["Y", 0.8368, 0.0102, 0.3261], ["Ti", 0.3666, 0.9418, 0.6278], ["Y", 0.6012, 0.6624, 0.6773], ["O", 0.7043, 0.6795, 0.8159], ["O", 0.5769, 0.5015, 0.6013], ["O", 0.5383, 0.7899, 0.7267], ["Ti", 0.9186, 0.26, 0.7311], ["Ti", 0.7627, 0.5446, 0.5939], ["Y", 0.4116, 0.0999, 0.4897], ["O", 0.6713, 0.4912, 0.3893], ["O", 0.9729, 0.5516, 0.3379], ["O", 0.2121, 0.6827, 0.4169], ["Ti", 0.9969, 0.8315, 0.4725], ["O", 0.3711, 0.5095, 0.4531], ["Y", 0.5584, 0.0308, 0.3711], ["Y", 0.4333, 0.7518, 0.4615], ["O", 0.4893, 0.6673, 0.5402], ["Y", 0.8623, 0.6874, 0.3579], ["Y", 0.1585, 0.3235, 0.2829], ["O", 0.8092, 0.0912, 0.6919], ["O", 0.9863, 0.2024, 0.5104], ["O", 0.1227, 0.836, 0.343], ["O", 0.132, 0.5848, 0.6186], ["O", 0.8913, 0.4274, 0.7292], ["O", 0.6107, 0.49, 0.7322], ["O", 0.4027, 0.0758, 0.8212], ["O", 0.5237, 0.9267, 0.8165], ["Ti", 0.5336, 0.3078, 0.3845], ["O", 0.3818, 0.5136, 0.2712], ["O", 0.783, 0.1871, 0.7804], ["Y", 0.5932, 0.019, 0.7285], ["O", 0.2919, 0.7092, 0.3025], ["Ti", 0.0808, 0.7038, 0.576], ["O", 0.6798, 0.2617, 0.4121], ["O", 0.498, 0.325, 0.4685], ["Y", 0.3834, 0.7095, 0.7845], ["O", 0.3643, 0.3131, 0.3636], ["Ti", 0.2031, 0.5029, 0.6695], ["Ti", 0.8782, 0.7668, 0.7761], ["Ti", 0.268, 0.3746, 0.4062], ["O", 0.9102, 0.6064, 0.7991], ["O", 0.745, 0.7751, 0.319], ["O", 0.7914, 0.1016, 0.3953], ["O", 0.3705, 0.9481, 0.6997], ["O", 0.9252, 0.7319, 0.5816], ["O", 0.3883, 0.6438, 0.6462], ["Y", 0.2238, 0.9936, 0.7575], ["Ti", 0.5697, 0.504, 0.8024], ["O", 0.1636, 0.0609, 0.6842], ["O", 0.5134, 0.9836, 0.4644], ["Y", 0.4388, 0.4416, 0.5272], ["O", 0.9042, 0.5083, 0.5527], ["O", 0.1202, 0.7672, 0.5084], ["H", 0.2143, 0.1701, 0.195], ["H", 0.4302, 0.4713, 0.2545], ["H", 0.113, 0.0841, 0.2792], ["H", 0.5337, 0.2286, 0.2874], ["H", 0.4573, 0.1763, 0.8281], ["H", 0.4555, 0.0272, 0.8299], ["H", 0.6126, 0.9561, 0.8334], ["H", 0.961, 0.3417, 0.9001]]}, "structure_after_r2scan": {"lattice_angstrom": [[11.0, 0.0, 0.0], [-5.5, 9.526, 0.0], [0.0, 0.0, 25.384]], "sites_fractional": [["Mo", 0.1725, 0.6688, 0.0319], ["S", 0.8368, 0.3341, 0.9715], ["S", 0.8393, 0.3357, 0.094], ["Mo", 0.3391, 0.0023, 0.0319], ["S", 0.0056, 0.6685, 0.9703], ["S", 0.0062, 0.6693, 0.0936], ["Mo", 0.1727, 0.1693, 0.0317], ["S", 0.8394, 0.8359, 0.9703], ["S", 0.8395, 0.8359, 0.0934], ["Mo", 0.3395, 0.5024, 0.0321], ["S", 0.006, 0.1698, 0.9702], ["S", 0.0062, 0.1691, 0.0934], ["Mo", 0.5058, 0.8356, 0.0319], ["S", 0.1731, 0.5023, 0.9706], ["S", 0.1728, 0.5024, 0.0936], ["Mo", 0.5062, 0.3358, 0.0318], ["S", 0.1725, 0.0022, 0.9702], ["S", 0.1725, 0.0026, 0.0933], ["Mo", 0.6729, 0.6694, 0.0319], ["S", 0.3397, 0.336, 0.9702], ["S", 0.3394, 0.3354, 0.0933], ["Mo", 0.8394, 0.0026, 0.0319], ["S", 0.506, 0.6691, 0.9703], ["S", 0.5061, 0.6691, 0.0935], ["Mo", 0.6717, 0.1683, 0.0328], ["S", 0.339, 0.8354, 0.9703], ["S", 0.3392, 0.8356, 0.0934], ["Mo", 0.8392, 0.5024, 0.0323], ["S", 0.5064, 0.169, 0.9705], ["S", 0.5048, 0.1689, 0.0937], ["Mo", 0.0059, 0.8356, 0.0319], ["S", 0.6733, 0.5029, 0.9704], ["S", 0.6723, 0.5025, 0.0935], ["Mo", 0.0058, 0.3358, 0.0321], ["S", 0.6726, 0.0029, 0.9706], ["S", 0.6725, 0.0014, 0.0938], ["O", 0.9863, 0.4239, 0.8667], ["O", 0.3408, 0.8088, 0.5817], ["O", 0.2337, 0.2029, 0.5573], ["O", 0.1493, 0.4072, 0.3736], ["O", 0.5535, 0.221, 0.33], ["Ti", 0.3336, 0.6333, 0.5876], ["Y", 0.508, 0.7329, 0.3203], ["O", 0.5796, 0.0066, 0.6419], ["O", 0.7815, 0.6008, 0.6637], ["O", 0.928, 0.6378, 0.4502], ["O", 0.2379, 0.4307, 0.5966], ["O", 0.6514, 0.2375, 0.5374], ["O", 0.1354, 0.1984, 0.4455], ["Ti", 0.733, 0.4222, 0.6989], ["O", 0.9621, 0.0571, 0.6283], ["Y", 0.7341, 0.4361, 0.4771], ["O", 0.2221, 0.7802, 0.8026], ["Ti", 0.1526, 0.6899, 0.3567], ["Y", 0.9996, 0.3787, 0.5797], ["Ti", 0.2501, 0.3414, 0.7746], ["O", 0.7795, 0.3894, 0.6275], ["O", 0.9416, 0.2289, 0.3083], ["O", 0.1541, 0.9957, 0.4846], ["O", 0.1971, 0.2132, 0.2285], ["O", 0.6152, 0.237, 0.6946], ["Y", 0.8046, 0.3907, 0.8288], ["O", 0.8173, 0.813, 0.7255], ["O", 0.032, 0.3307, 0.6707], ["Y", 0.746, 0.1213, 0.4889], ["O", 0.1868, 0.5689, 0.7452], ["O", 0.0726, 0.072, 0.3234], ["Ti", 0.0782, 0.1175, 0.5141], ["O", 0.625, 0.9591, 0.3118], ["Ti", 0.7849, 0.0249, 0.636], ["O", 0.714, 0.8291, 0.6192], ["O", 0.9318, 0.3983, 0.4625], ["Ti", 0.0704, 0.6532, 0.7683], ["O", 0.7578, 0.6621, 0.5142], ["Ti", 0.0615, 0.5854, 0.4768], ["O", 0.3013, 0.2224, 0.7887], ["O", 0.6706, 0.889, 0.5027], ["Ti", 0.7188, 0.793, 0.5435], ["O", 0.7943, 0.1626, 0.5919], ["O", 0.1804, 0.5793, 0.5314], ["O", 0.5029, 0.8021, 0.3977], ["O", 0.0558, 0.2676, 0.7767], ["O", 0.0407, 0.7725, 0.73], ["O", 0.3848, 0.0926, 0.4125], ["Y", 0.1689, 0.0321, 0.3956], ["O", 0.1789, 0.8727, 0.626], ["O", 0.9361, 0.8693, 0.4236], ["Y", 0.9085, 0.3337, 0.3731], ["O", 0.4385, 0.1112, 0.6004], ["Y", 0.1779, 0.2207, 0.6438], ["O", 0.02, 0.9221, 0.8101], ["Y", 0.9789, 0.8666, 0.6613], ["O", 0.9189, 0.9299, 0.5297], ["Ti", 0.6378, 0.1963, 0.6099], ["O", 0.2888, 0.3935, 0.7047], ["O", 0.3946, 0.5079, 0.8086], ["O", 0.6013, 0.3789, 0.8433], ["Y", 0.8293, 0.0044, 0.3376], ["Ti", 0.372, 0.9437, 0.6368], ["Y", 0.608, 0.6769, 0.6905], ["O", 0.7039, 0.6766, 0.8234], ["O", 0.5959, 0.4802, 0.5863], ["O", 0.5398, 0.796, 0.7385], ["Ti", 0.9147, 0.2607, 0.7391], ["Ti", 0.7852, 0.5545, 0.5935], ["Y", 0.4015, 0.0956, 0.502], ["O", 0.6594, 0.4838, 0.3982], ["O", 0.9664, 0.5471, 0.346], ["O", 0.2028, 0.6704, 0.4278], ["Ti", 0.9724, 0.8156, 0.4865], ["O", 0.3594, 0.5048, 0.4624], ["Y", 0.5487, 0.0259, 0.3816], ["Y", 0.4257, 0.7523, 0.4727], ["O", 0.4865, 0.6582, 0.5502], ["Y", 0.8541, 0.6816, 0.3679], ["Y", 0.1643, 0.3065, 0.2944], ["O", 0.8033, 0.0895, 0.7044], ["O", 0.9823, 0.2096, 0.524], ["O", 0.11, 0.8295, 0.3569], ["O", 0.1291, 0.5875, 0.6317], ["O", 0.8866, 0.436, 0.738], ["O", 0.6175, 0.4861, 0.7402], ["O", 0.4535, 0.0961, 0.8042], ["O", 0.528, 0.9253, 0.8283], ["Ti", 0.5189, 0.2981, 0.3939], ["O", 0.3733, 0.5144, 0.2801], ["O", 0.7677, 0.2003, 0.7866], ["Y", 0.5853, 0.026, 0.738], ["O", 0.2939, 0.7256, 0.3161], ["Ti", 0.1101, 0.7178, 0.5806], ["O", 0.6638, 0.2555, 0.4214], ["O", 0.4863, 0.3194, 0.477], ["Y", 0.3862, 0.7113, 0.7973], ["O", 0.345, 0.302, 0.3718], ["Ti", 0.2011, 0.5076, 0.6802], ["Ti", 0.8828, 0.7699, 0.7861], ["Ti", 0.256, 0.3692, 0.4156], ["O", 0.92, 0.6185, 0.8114], ["O", 0.7383, 0.7716, 0.3294], ["O", 0.7843, 0.103, 0.405], ["O", 0.3657, 0.9458, 0.7087], ["O", 0.945, 0.7389, 0.5891], ["O", 0.3888, 0.6415, 0.6567], ["Y", 0.2245, 0.995, 0.7642], ["Ti", 0.5703, 0.5014, 0.8089], ["O", 0.1594, 0.059, 0.6946], ["O", 0.5057, 0.9851, 0.4749], ["Y", 0.4157, 0.4236, 0.5344], ["O", 0.9217, 0.5243, 0.5493], ["O", 0.1239, 0.7738, 0.5124], ["H", 0.2125, 0.1748, 0.1971], ["H", 0.4182, 0.4897, 0.2529], ["H", 0.0948, 0.0441, 0.29], ["H", 0.4987, 0.2062, 0.2987], ["H", 0.4829, 0.1886, 0.8194], ["H", 0.476, 0.0377, 0.8282], ["H", 0.6201, 0.9546, 0.8421], ["H", 0.0093, 0.3609, 0.8842]]}, "definitions": "The barrier for holes is the channel's valence edge less the insulator's, and that for electrons is the insulator's conduction edge less the channel's. By our own rule, the glass's valence edge passes over one filled level for every 20 anions, which in oxides usually puts it 0.2 to 0.7 eV under the highest, and with nitrogen can put it further. Its conduction edge passes over up to as many empty levels that are spread over fewer than ten atoms.", "run_times": ["r²SCAN and HSE06 on the channel in our DFT code, 2 runs (3 to 12 atoms): 8 to 30 s each on 16 vCPUs (AMD EPYC, Intel Xeon).", "melt, quench and vibrations of the glass with PET-MAD, 6 runs (99 atoms): 2,020 to 2,360 s each on 4 vCPUs (AMD EPYC).", "r²SCAN relaxation of the glass in our DFT code, 6 runs (99 atoms): 101 to 805 s each on 16 vCPUs (AMD EPYC, Intel Xeon).", "levels of the glass in our DFT code, once with HSE06 and twice with dielectric-dependent PBE0, 6 runs (99 atoms): 215 to 1,195 s each on 16 vCPUs (AMD EPYC, Intel Xeon).", "melt and quench of the film with PET-MAD, 16 runs (122 atoms): 1,054 to 2,323 s each on 4 vCPUs (AMD EPYC, Intel Xeon).", "relaxation of the sheet on the film with PET-MAD and D3, 16 runs (158 atoms): 390 to 633 s each on 4 vCPUs (AMD EPYC, Intel Xeon).", "r²SCAN+rVV10 relaxation of the stack in our DFT code, 16 runs (158 atoms): 59 to 191 s each on 16 vCPUs (AMD EPYC, Intel Xeon)."]}